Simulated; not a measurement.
{"formula": "Tl3PaSn2S6", "space_group": "C2/m", "property": "electric field gradients and quadrupole couplings", "method": {"name": "r²SCAN+rVV10", "program": "dft", "known_error": "In our tests on 74 crystals, 83 quadrupole couplings of various elements lay typically 10% from the measured ones, and within 25% four times in five, though small ones can be far off."}, "notes": ["The gradients are for atoms at rest. Vzz is the tensor's principal value of largest size. A coupling is the size of eQVzz/h, for the isotope's tabulated quadrupole moment Q (Stone, IAEA, INDC(NDS)-0833, 2021). A site's number counts its element's sites in the structure's order. The gradients are calculated with harder PAW data than usual, which can change the gradients at elements other than Pa by about a tenth.", "Spin–orbit coupling is left out, which can move the gradients at and beside Tl, Pa and Sn. In our tests it moved some heavy elements' by next to nothing, and Bi's in Bi₂Se₃ by over half.", "The remaining notes are on the crystal's structure and ground state.", "Few compounds of Pa have been made, so a missing competing phase is likelier than usual.", "The gap in r²SCAN+rVV10 is typically 20 to 30% too narrow, by our tests.", "With spin–orbit coupling a gap in r²SCAN+rVV10 is usually too narrow, so it needn't be nearer the real one than the gap without."], "caution": "Some of these results are doubtful; see the notes after them.", "structure": {"cell": {"a": 7.205, "b": 12.347, "c": 7.585, "beta": 107.84}, "sites": [["Tl", "2a", 0, 0, 0], ["Tl", "4g", 0, 0.3284, 0], ["Pa", "2d", 0, 0.5, 0.5], ["Sn", "4h", 0, 0.1672, 0.5], ["S", "4i", 0.2635, 0, 0.7109], ["S", "8j", 0.2201, 0.3446, 0.7]], "relaxed_in": "r²SCAN+rVV10", "starting_structure": "a calculated one from the Alexandria database"}, "values": {"sites": {"Tl1": {"Vzz_1e21_V_per_m2": -8.88, "asymmetry": 0.9}, "Tl2": {"Vzz_1e21_V_per_m2": -6.66, "asymmetry": 0.02}, "Pa": {"Vzz_1e21_V_per_m2": 13.2, "asymmetry": 0.4, "Vzz_axis": "at 58° to its shortest bond (to S)"}, "Sn": {"Vzz_1e21_V_per_m2": -0.5, "asymmetry": 0.6}, "S1": {"Vzz_1e21_V_per_m2": -3.94, "asymmetry": 0.19, "isotope": "33S", "quadrupole_coupling_size_MHz": 6.61, "highest_NQR_line_MHz": 3.32}, "S2": {"Vzz_1e21_V_per_m2": -4.43, "asymmetry": 0.11, "isotope": "33S", "quadrupole_coupling_size_MHz": 7.44, "highest_NQR_line_MHz": 3.73}}}, "ground_state": {"method": "r²SCAN+rVV10", "program": "dft", "energy_above_hull_meV_per_atom": 0, "magnetic_order": "none"}, "notes_on_the_results": {"notes": ["Where the asymmetry is near 1, Vzz's sign and axis say little."]}, "run_times": {"this_property": ["r²SCAN+rVV10 single point with electric field gradients (12 atoms, 135 k-points, 800 eV cutoff): 50 s on 16 vCPUs (Intel Xeon)."]}}